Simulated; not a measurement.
{"formula": "Rb2CeNpN4", "space_group": "P2/m", "property": "relaxed structure and formation energy", "method": {"name": "r²SCAN", "program": "dft", "known_error": "On compounds of Pa to Cm in our tests, with or without rVV10, it missed over 50 measured formation enthalpies by 0.07 to 0.08 eV per atom and 147 volumes by 2.2% on average."}, "notes": ["A learned potential took the relaxation's first steps, and DFT finished it. No distortion of lower symmetry was looked for, except any that an order of spins or orbitals brings, so the crystal may be unstable against one.", "The values with spin–orbit coupling rest on a further run, with no atom moved and the spins started along c. All the others leave it out. With Pa to Cm we haven't tested the coupling's effect on the formation energy against measurement, and it can differ much between functionals and between programs.", "The hull is built from a list of measured and predicted phases of these elements, in the same method. Most of those were relaxed by a learned potential and then loosely by DFT, which in a few left the potential's cell as it was.", "In our tests the cohesive energies of Th to Cm missed by up to 1 eV per atom.", "A label such as Rb1 counts that element's sites, in the structure's order.", "The formation energy is relative to bcc Rb, fcc Ce, α-Np and N₂ molecules.", "Our list of phases has no other structure of this formula, so none was compared.", "A partly filled 5f shell has several states in r²SCAN, and a calculation can end in one that is up to 0.1 eV per atom above the lowest, with another gap and another ranking of the magnetic orders.", "The moments on neptunium are the spins alone, without the orbital moment, which opposes the spin and is usually as large or larger. The real moments on neptunium, and their order, may be quite different, or they may vanish.", "Neptunium has no stable isotope, so this crystal is radioactive.", "With spin–orbit coupling a gap in r²SCAN is usually too narrow, so it needn't be nearer the real one than the gap without.", "r²SCAN can choose the wrong magnetic order, or give one to a crystal that really has none."], "structure": {"cell": {"a": 6.093, "b": 3.61, "c": 6.943, "beta": 106.47}, "sites": [["Rb", "1a", 0, 0, 0], ["Rb", "1e", 0.5, 0.5, 0], ["Ce", "1f", 0, 0.5, 0.5], ["Np", "1g", 0.5, 0, 0.5], ["N", "2m", 0.2538, 0, 0.6521], ["N", "2n", 0.2936, 0.5, 0.3446]], "relaxed_in": "r²SCAN", "before_relaxation": {"source": "a calculated one from the Alexandria database", "space_group": "P2/m", "cell": {"a": 6.149, "b": 3.609, "c": 6.993, "beta": 106.96}, "sites": [["Rb", "1a", 0, 0, 0], ["Rb", "1e", 0.5, 0.5, 0], ["Ce", "1f", 0, 0.5, 0.5], ["Np", "1g", 0.5, 0, 0.5], ["N", "2m", 0.25, 0, 0.6508], ["N", "2n", 0.2961, 0.5, 0.3462]]}}, "values": {"formation_energy_eV_per_atom": -1.025, "energy_above_hull_meV_per_atom": 0, "cohesive_energy_eV_per_atom": 4.65, "band_gap_eV": 1.1, "gap_is_direct": true, "least_direct_gap_eV": 1.1, "density_g_per_cm3": 6.85, "volume_Å3_per_atom": 18.31, "magnetic_order": "antiferromagnetic", "kind_of_order_is_decided_in_this_method": true, "net_moment_μB_per_formula_unit": 0.0, "formation_energy_with_spin_orbit_eV_per_atom": -1.054, "band_gap_with_spin_orbit_eV": 0.78, "dimensions_of_bonding": 3, "is_polar": false, "nearest_neighbours_Å": {"Np–N": 2.07, "Ce–N": 2.34, "Rb–N": 3.0}, "neighbours": {"Rb1": "6 N (4 at 3.12 and 2 at 3.22 Å)", "Rb2": "6 N (2 at 3.00 and 4 at 3.05 Å)", "Ce": "6 N (2 at 2.34 and 4 at 2.42 Å), 4 Np at 3.54 Å and 2 Ce at 3.61 Å", "Np": "6 N (2 at 2.07 and 4 at 2.29 Å), 4 Ce at 3.54 Å and 2 Np at 3.61 Å [NpN₆ octahedron, uneven bonds, angles 76 to 104°]", "N1": "1 Np at 2.07 Å, 2 Ce at 2.42 Å and 3 Rb (2 at 3.05 and 1 at 3.22 Å)", "N2": "2 Np at 2.29 Å, 1 Ce at 2.34 Å and 3 Rb (1 at 3.00 and 2 at 3.12 Å)"}, "shortest_distances_of_other_pairs_Å": {"Rb–Rb": 3.54, "Rb–Ce": 3.91, "Rb–Np": 3.91}, "lowest_mixture_of_other_formulas": [{"formula": "Ce3NpN6", "space_group": "R-3", "share_of_atoms": 0.417, "formation_energy_eV_per_atom": -1.542, "structure_is_from": "Alexandria"}, {"formula": "Np16N25", "space_group": "R3", "share_of_atoms": 0.213, "formation_energy_eV_per_atom": -1.52, "structure_is_by_analogy": true}, {"formula": "Rb", "share_of_atoms": 0.19}, {"formula": "RbN2", "space_group": "Cmcm", "share_of_atoms": 0.18, "formation_energy_eV_per_atom": -0.19, "structure_is_from": "Alexandria"}], "energy_above_that_mixture_meV_per_atom": -24}, "notes_on_the_results": {"notes": ["Through its 6 N, Ce shares edges with 2 Ce and 4 Np. Through its 6 N, Np shares edges with 4 Ce and 2 Np. That count leaves out Rb.", "Its gap is called direct or indirect in the zone of the magnetic cell, which is twice as large as the crystal's primitive cell and folds its bands. r²SCAN puts the filled 5f levels of neptunium too high and the empty ones too low, so the real gap may be much wider than r²SCAN's."]}, "run_times": {"relaxation_and_ground_state": ["The learned potential PET-OMat, first guess at the structure, which DFT may not use (8 atoms): 9 s on 4 vCPUs (AMD EPYC).", "r²SCAN single point, 6 runs (8 atoms): from 26 s (140 k-points, light settings) to 90 s (240 k-points, spin-polarised) on 4 vCPUs (Intel Xeon), summing to 5.9 min.", "r²SCAN single point, 19 runs (spin-polarised): from 9 s (16 atoms, 64 k-points, light settings) to 2.2 min (32 atoms, 32 k-points, light settings) on 16 vCPUs, summing to 12 min.", "r²SCAN relaxation (8 atoms, 140 k-points, spin-polarised, 8 steps): 39 s on 16 vCPUs (AMD EPYC).", "r²SCAN single point with band energies, 2 runs (16 atoms, 120 k-points, spin-polarised): 35 s (bands at 5 k-points) and 70 s (bands at 91 k-points) on 16 vCPUs (Intel Xeon).", "r²SCAN single point with band energies (16 atoms, 24 k-points, bands at 9 k-points, spin-polarised): 79 s on 4 vCPUs (Intel Xeon).", "r²SCAN+SOC single point with band energies, 2 runs (16 atoms, 24 k-points): 1.7 min (bands at 9 k-points) and 10 min (with a search for the band edges over many further k-points) on 16 vCPUs (Intel Xeon).", "Together these used 7.6 vCPU-hours."]}}